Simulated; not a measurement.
{"formula": "BaTiS3", "space_group": "Cc", "property": "elastic stiffness", "method": {"name": "r²SCAN, from the stresses under strains of about 1% with the atoms relaxed, at 0 K", "program": "dft", "known_error": "In our tests of r²SCAN on semiconductors and insulators without moments, the bulk modulus was typically 6% from the measured one (167 crystals), and the shear modulus 4%, mostly too high (57)."}, "notes": ["The constants are the independent ones, in Voigt's notation, with x along a and y in the plane of a and b.", "The first three moduli are a polycrystal's, as Hill's means of Reuss's and Voigt's bounds, and they give the sound speeds and the Debye temperature. The hydrostatic bulk modulus is a single crystal's, in the limit of zero pressure. The minimum conductivity is Cahill's estimate of what vibrations alone would carry in the same solid fully disordered, at high temperature, and isn't the crystal's.", "An elastically stable crystal can still have unstable vibrations."], "caution": "Some of these results are doubtful; see the notes after them.", "values": {"bulk_modulus_GPa": 40.3, "shear_modulus_GPa": 19.0, "young_modulus_GPa": 49.3, "poisson_ratio": 0.3, "elastically_stable": true, "elastic_constants_GPa": {"C11": 72.3, "C12": 29.7, "C13": 15.4, "C22": 77.5, "C23": 16.4, "C33": 117, "C44": 8.8, "C55": 11.3, "C66": 25.1, "C15": 7.1, "C25": 5.2, "C35": 11.4, "C46": 2.4}, "density_g_per_cm3": 3.94, "hydrostatic_bulk_modulus_GPa": 37.4, "bulk_modulus_bounds_GPa": [37.4, 43.3], "shear_modulus_bounds_GPa": [15.3, 22.7], "universal_anisotropy_index": 2.6, "bulk_over_shear_modulus": 2.12, "young_moduli_along_x_y_z_GPa": [58.4, 64.2, 104], "linear_compressibilities_along_x_y_z_per_TPa": [10.5, 8.47, 7.75], "longitudinal_sound_speed_km_per_s": 4.08, "transverse_sound_speed_km_per_s": 2.2, "mean_sound_speed_km_per_s": 2.45, "debye_temperature_K": 254, "minimum_lattice_thermal_conductivity_W_per_m_K": 0.57}, "measured": ["Measured on BaTiS3 (P63/mmc): bulk modulus 55.4 GPa (powder, synchrotron XRD in a diamond anvil cell)."], "structure": {"cell": {"a": 6.837, "b": 11.795, "c": 5.933, "beta": 97.62}, "sites": [["Ba", "4a", 0, 0.1708, 0], ["Ti", "4a", 0.0072, 0.4777, 0.7136], ["S", "4a", 0.0043, 0.324, 0.4917], ["S", "4a", 0.2522, 0.4251, 0.0352], ["S", "4a", 0.2633, 0.0747, 0.4579]], "relaxed_in": "r²SCAN", "starting_structure": "a calculated one from the Alexandria database"}, "ground_state": {"method": "r²SCAN", "program": "dft", "energy_above_hull_meV_per_atom": 0, "magnetic_order": "none"}, "notes_on_the_results": {"notes": ["The crystal is so anisotropic that its polycrystal's shear modulus, and what follows from that, is only a rough guide.", "The remaining notes are on the crystal's structure and ground state.", "At its size, the gap in r²SCAN is typically 20 to 40% too narrow, by our tests, and can be under half the real one."]}, "run_times": {"this_property": ["r²SCAN relaxation in a fixed cell for the elastic constants, 9 runs (10 atoms, 252 k-points): from 44 s to 91 s (both of those: 6 steps) on 16 vCPUs (Intel Xeon), summing to 8.9 min.", "r²SCAN single point for the elastic constants (10 atoms, 252 k-points): 9 s on 16 vCPUs (AMD EPYC).", "Together these used 2.4 vCPU-hours."]}}